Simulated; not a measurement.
{"formula": "Al2IrO6", "space_group": "P4_2/mnm", "property": "electronic permittivity and Born charges", "method": {"name": "HSE06 perturbation theory, with the ions held, on the structure from r²SCAN, in its magnetic order and averaged over that order's domains", "program": "dft", "known_error": "In our tests of HSE06 on 15 magnetic insulators, beside four in which it gave no value or didn't finish, the electronic permittivity was typically 6% from the measured one, and no crystal's mean error was much over 10%, except in two compounds of Eu, whose values were 20 and 51% too high, but no tested crystal had a moment on a 4d or 5d metal."}, "notes": ["HSE06, or a U, can also open a gap in a crystal that is really a metal, and an insulator's response then doesn't apply to it.", "The structure's stability wasn't tested in HSE06.", "The remaining notes are on the crystal's structure and ground state.", "Without a U, r²SCAN can turn an insulating oxide or halide with moments into a metal.", "The magnetic orders were compared without spin–orbit coupling, which is strong on Ir, and can change which is lowest.", "r²SCAN can give a metal moments that are too large, or that the real one lacks, and can choose the wrong order."], "caution": "Some of these results are doubtful; see the notes after them.", "values": {"electronic_permittivity": null, "refractive_index": null, "principal_refractive_indices": null, "birefringence": null, "reflectance_below_the_gap": null, "electronic_polarisability_Å3_per_formula_unit": null, "electronic_permittivity_tensor": null, "born_charges_e": null}, "structure": {"cell": {"a": 4.398, "c": 8.813}, "sites": [["Al", "4e", 0, 0, 0.332], ["Ir", "2a", 0, 0, 0], ["O", "4f", 0.3031, 0.3031, 0], ["O", "8j", 0.301, 0.301, 0.3299]], "relaxed_in": "r²SCAN", "starting_structure": "a calculated one from the Alexandria database"}, "ground_state": {"method": "r²SCAN", "program": "dft", "energy_above_hull_meV_per_atom": 42, "magnetic_order": "antiferromagnetic"}, "notes_on_the_results": {"notes": ["The numbers that follow are only as calculated, and are too unsure to count as results. The response to a field didn't converge with the k-points of our usual mesh, and a run on a finer one gave no result.", "Electronic permittivity ε∞, with the ions held: 7.63 in the plane of a and b and 8.78 along c, with a mean of 8.01. Well below the gap and above the vibrations, the mean gives a refractive index of 2.831, and the birefringence is 0.200, with the higher index for a field along c.", "Born charges in e, as means over directions: Al +4.01 (principal values +3.52, +4.25 and +4.26), Ir +6.84 (principal values +5.64, +7.00 and +7.87), O1 −2.59 (principal values −4.61, −1.63 and −1.53), O2 −2.42 (principal values −4.24, −1.57 and −1.44).", "The crystal has no gap in r²SCAN, and a separate run found one of 0.99 eV in HSE06. That gap is without spin–orbit coupling, which could narrow or close it.", "Where the gap without exact exchange is narrow or closed, as it is here, HSE06's electronic permittivity can be far off."]}, "run_times": {"this_property": ["HSE06 single point (36 atoms, 24 k-points, spin-polarised): 41 s on 16 vCPUs (AMD EPYC).", "HSE06 DFPT permittivity and Born charges with their ground state (36 atoms, 24 k-points, spin-polarised): 30 min on 32 vCPUs (AMD EPYC).", "PBEsol+U single point, 6 runs (36 atoms, 36 k-points, spin-polarised): 13 to 25 s each on 4 vCPUs (AMD EPYC), summing to 1.8 min.", "PBEsol+U single point (36 atoms, 280 k-points, spin-polarised): 22 s on 16 vCPUs (AMD EPYC).", "PBEsol+U search for the lowest filling of the orbitals (36 atoms, 8 k-points, spin-polarised, light settings): 40 s on 4 vCPUs (AMD EPYC).", "PBEsol+U single point with band energies, 3 runs (36 atoms, 280 k-points, spin-polarised): from 21 s (bands at 18 k-points) to 50 s (bands at 143 k-points) on 16 vCPUs (AMD EPYC), summing to 97 s.", "HSE06 DFPT permittivity and Born charges with their ground state, unfinished (36 atoms, 96 k-points, spin-polarised): 12 h on 32 vCPUs (AMD EPYC).", "Together these used 391 vCPU-hours."]}}